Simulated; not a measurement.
{"formula": "ZnGeSb2", "space_group": "I-42d", "property": "Raman spectrum", "method": {"name": "harmonic modes at Γ, from force constants by displacements in r²SCAN+rVV10, and Born charges and Raman tensors by perturbation theory in r²SCAN, with Placzek's formula for a powder's areas at 532 nm and 300 K, off resonance", "program": "The DFT code, with our own scripts for the modes, their symmetries and their areas", "known_error": "In our tests on 40 insulators, half of 110 measured Raman lines were met within 1.4%, and nine in ten within 7%."}, "notes": ["Strongest means of largest area. Widths aren't calculated, and a narrow line may stand taller.", "Only a few kinds of bond are examined in naming a mode's motion, so it may also stretch others.", "Polar modes are given at their transverse frequencies, with only the Raman area that is scattered within about 15 cm⁻¹ of those. Their longitudinal and oblique waves scatter at other frequencies, and are left out of the lines, the total and the shares.", "The values leave out spin–orbit coupling.", "The remaining notes are on the crystal's structure and ground state.", "With spin–orbit coupling a gap in r²SCAN+rVV10 is usually too narrow, so it needn't be nearer the real one than the gap without."], "caution": "Some of these results are doubtful; see the notes after them.", "values": {"lines_allowed_by_symmetry": 13, "strongest_line_cm-1": null, "strongest_line_percent_of_area": null, "strongest_line_efficiency_1e-9_per_cm_per_sr": null, "total_efficiency_1e-9_per_cm_per_sr": null, "lines": [{"frequency_cm-1": 52, "symmetry": "E", "area_percent_of_strongest": null, "kinetic_energy_and_motion": "Sb 59%, Zn 28%"}, {"frequency_cm-1": 78, "symmetry": "E", "area_percent_of_strongest": null, "kinetic_energy_and_motion": "Sb 65%, Ge 20%"}, {"frequency_cm-1": 78, "symmetry": "B2", "area_percent_of_strongest": null, "kinetic_energy_and_motion": "Sb 52%, Zn 28%, Ge 20%"}, {"frequency_cm-1": 81, "symmetry": "B1", "area_percent_of_strongest": null, "kinetic_energy_and_motion": "Sb 53%, Zn 30%, Ge 17%"}, {"frequency_cm-1": 141, "symmetry": "A1", "area_percent_of_strongest": null, "kinetic_energy_and_motion": "Sb 100%"}, {"frequency_cm-1": 170, "symmetry": "E", "area_percent_of_strongest": null, "kinetic_energy_and_motion": "Zn 75%, Ge 19%; stretches Zn–Sb"}, {"frequency_cm-1": 192, "symmetry": "B1", "area_percent_of_strongest": null, "kinetic_energy_and_motion": "Zn 69%, Sb 21%; stretches Zn–Sb"}, {"frequency_cm-1": 200, "symmetry": "E", "area_percent_of_strongest": null, "kinetic_energy_and_motion": "Zn 57%, Sb 41%; stretches Zn–Sb"}, {"frequency_cm-1": 206, "symmetry": "B2", "area_percent_of_strongest": null, "kinetic_energy_and_motion": "Sb 48%, Zn 46%; stretches Zn–Sb"}, {"frequency_cm-1": 217, "symmetry": "B1", "area_percent_of_strongest": null, "kinetic_energy_and_motion": "Ge 73%, Sb 26%; stretches Ge–Sb"}, {"frequency_cm-1": 218, "symmetry": "E", "area_percent_of_strongest": null, "kinetic_energy_and_motion": "Ge 64%, Sb 33%; stretches Ge–Sb"}, {"frequency_cm-1": 224, "symmetry": "B2", "area_percent_of_strongest": null, "kinetic_energy_and_motion": "Ge 55%, Sb 36%; stretches Ge–Sb"}, {"frequency_cm-1": 231, "symmetry": "E", "area_percent_of_strongest": null, "kinetic_energy_and_motion": "Ge 62%, Sb 33%; stretches Ge–Sb"}], "optical_modes_by_where_symmetry_allows_them": {"Raman": "A1 + 3B1", "Raman and infrared": "3B2 + 6E", "neither Raman nor infrared": "2A2"}, "mean_electronic_permittivity": null}, "structure": {"cell": {"a": 6.089, "c": 12.104}, "sites": [["Zn", "4a", 0, 0, 0], ["Ge", "4b", 0, 0, 0.5], ["Sb", "8d", 0.2455, 0.25, 0.125]], "relaxed_in": "r²SCAN+rVV10", "starting_structure": "a calculated one, made by putting other elements into a structure from the Materials Project or the Crystallography Open Database and relaxing it with the learned potential PET-OMat"}, "ground_state": {"method": "r²SCAN+rVV10", "program": "dft", "energy_above_hull_meV_per_atom": 15, "magnetic_order": "none"}, "notes_on_the_results": {"notes": ["In r²SCAN+rVV10 the crystal has almost no gap, so any laser would be in resonance.", "In r²SCAN+rVV10 the least direct gap is only 0.23 eV, under our limit of 0.3 eV, below which the response to a field may not be converged.", "In r²SCAN+rVV10 the least direct gap is only 0.23 eV, under our limit of 0.7 eV, below which a response of third order depends strongly on the gap, and may not be converged. So the lines' areas, the permittivity and any longitudinal frequency are unsettled, and nothing that rests on them counts as a value.", "By the unsettled areas, the line of largest area, at 231 cm⁻¹ and of symmetry E, has an efficiency of 123990 × 10⁻⁹ per cm and steradian, and 41% of the area of all the transverse lines. Together, they have 303640 × 10⁻⁹ per cm and steradian.", "The line at 224 cm⁻¹ is 66% as strong as the strongest, so the calculation's error could make them change places.", "With a least direct gap of only 0.23 eV in r²SCAN+rVV10, the Raman strengths are rough, and in our test a gap of 1.2 eV gave ZnO the wrong strongest line. They grow fast as a gap narrows, so any error in the gap shows in them, and a laser of 2.33 eV that is near the real gap, or above it, gives other strengths, by resonance.", "A separate calculation of its harmonic spectrum, by frozen waves, found no imaginary mode at its own wavevectors.", "The remaining notes are on the crystal's structure and ground state.", "In r²SCAN+rVV10, a gap as narrow as this crystal's is often half the real one, or less."]}, "run_times": {"this_property": ["r²SCAN+rVV10 finite-difference Γ-point phonons with their ground state, 2 runs (8 atoms): 67 s (200 k-points) and 4.2 min (800 k-points) on 16 vCPUs (AMD EPYC).", "r²SCAN DFPT permittivity and Born charges with their ground state (8 atoms, 200 k-points, further k-points of its own for the field's response): 97 s on 16 vCPUs (AMD EPYC).", "r²SCAN DFPT Raman tensors and χ⁽²⁾ with their ground state (8 atoms, 4×4×4 k-mesh, 9×9×9 k-mesh for the density and further k-points of its own for the field's response): 27 min on 16 vCPUs (AMD EPYC).", "Together these used 9.0 vCPU-hours."]}}